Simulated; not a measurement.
{"formula": "CaMg(CO3)2", "space_group": "R-3", "property": "the formation energy and the cohesive energy", "method": {"name": "the RPA on formation and cohesion, starting from the crystal as relaxed in r²SCAN", "program": "VASP 6.6.1", "as_run": ["VASP calculated the energy by the RPA, with exact exchange, on r²SCAN's orbitals, for the structure that r²SCAN relaxed, and moved no atom."], "by_quantity": ["formation energy, cohesive energy: RPA"], "in_general": "Exact exchange plus correlation in the random-phase approximation (RPA), on r²SCAN's orbitals, for the relaxed crystal, its elements and most free atoms, without vibrations. It takes metals and magnets. In our tests it missed 41 measured formation enthalpies by 0.05 eV per atom on average, and r²SCAN by 0.07. Twelve light insulators' cohesive energies were 0.1 to 0.4 eV per atom below the measurements in Goldzak et al. (2022). VASP gives the exchange and correlation energies. In a second check, our DFT code repeats them for the crystal and most elements, but no free atom. Our own scripts combine and extrapolate runs with several cutoffs, k-meshes, boxes and frozen cores.", "caveats": ["In our tests the RPA bound most nonmagnetic oxides and fluorides too weakly, usually by under 0.1 eV per atom, and at worst by about 0.2.", "The error is judged from the changes with the k-mesh and from tests against a second program. The cohesive energy's error also has an allowance for the free atoms, which is largest, and partly a guess, for an open d shell. Both errors leave out the RPA's own error.", "The RPA's orbitals, r²SCAN's and not PBEsol's, were chosen here partly because they matched measured energies and volumes slightly better, in tests that may have included this crystal."]}, "notes": ["VASP calculated the energy by the RPA, with exact exchange, on r²SCAN's orbitals, for the structure that r²SCAN relaxed, and moved no atom."], "values": {"formation_energy_by_the_RPA_in_eV_per_atom": -2.35, "cohesive_energy_by_the_RPA_in_eV_per_atom": 5.53}, "structure": {"cell": {"a": 4.81, "c": 15.938}, "sites": [["Ca", "3a", 0, 0, 0], ["Mg", "3b", 0, 0, 0.5], ["C", "6c", 0, 0, 0.2427], ["O", "18f", 0.0344, 0.2827, 0.2437]], "relaxed_in": "r²SCAN", "starting_structure": "a measured one from the Crystallography Open Database"}, "notes_on_the_results": {"notes": ["Formation energy by the RPA: −2.35 ± 0.03 eV per atom, from fcc Ca (space group Fm-3m), hcp Mg (space group P6_3/mmc), graphite (space group P6_3/mmc) and O₂ molecules, whose energies were found beforehand. Solid Ca, Mg and C are as r²SCAN+rVV10 relaxed them.", "r²SCAN itself gives a formation energy of −2.328 eV per atom. In our tests the RPA bound most nonmagnetic oxides and fluorides too weakly, usually by under 0.1 eV per atom, and at worst by about 0.2.", "Cohesive energy by the RPA: 5.53 ± 0.05 eV per atom, from free atoms, without zero-point motion. For comparison, it gives 1.56 for fcc Ca, 1.37 for hcp Mg, 7.10 for graphite and 2.46 for O₂ molecules, in eV per atom.", "r²SCAN itself gives a cohesive energy of 5.93 eV per atom. On the same structure as the RPA, exact exchange alone gives 3.8 eV per atom.", "The error is judged from the changes with the k-mesh and from tests against a second program. The cohesive energy's error also has an allowance for the free atoms, which is largest, and partly a guess, for an open d shell. Both errors leave out the RPA's own error. Between two forms of one formula the elements cancel, which usually leaves an error of 0.01 to 0.025 eV per atom. The calculations went as far as 54 k-points for CaMg(CO₃)₂."], "on_the_method": {"uncertainty_of_the_calculation": {"formation energy": "0.03 eV per atom", "cohesive energy": "0.05 eV per atom"}}}, "run_times": {"this_calculation": ["Choice of k-meshes: 1 s on 4 vCPUs (Intel Xeon).", "VASP, r²SCAN ground state, 4 runs (10 atoms): from 22 s (3×3×3 k-mesh) to 3.6 min (864 k-points) on 16 vCPUs, summing to 5.1 min.", "VASP, RPA@r²SCAN total energy with its ground state (10 atoms, 2×2×2 k-mesh, 540 eV cutoff, all bands, 360 eV response cutoff): 12 min on 32 vCPUs (Intel Xeon).", "VASP, RPA@r²SCAN total energy at reduced cutoffs with its ground state, 2 runs (10 atoms, 400 eV cutoff, bands to 220 eV, 150 eV response cutoff): 49 s (2×2×2 k-mesh) and 4.1 min (3×3×3 k-mesh) on 16 vCPUs (AMD EPYC).", "VASP, RPA@r²SCAN total energy at reduced cutoffs with its ground state (10 atoms, 54 k-points, 400 eV cutoff, bands to 220 eV, 150 eV response cutoff): 9.0 min on 32 vCPUs (AMD EPYC).", "Together these used 14 vCPU-hours."]}}